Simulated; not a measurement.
{"material": "amorphous Ge₈Se₇₂Te₂₀", "nominal_atomic_percent": {"Ge": 8.0, "Se": 72.0, "Te": 20.0}, "how_its_cells_were_made": "A learned potential (a NEP) cooled 6 melts of about 100 atoms (starting temperature 1200 K) at 0.7 K/ps, under 0.3 GPa, and another, PET-MAD, annealed them. VASP, in r²SCAN+rVV10 without spin, then relaxed each glass's atoms and volume at 0 K. The melts were cooled under a load, which was chosen to bring six trial glasses near their measured densities. So fast a quench leaves more disorder than a real glass has, and the composition may really crystallise or unmix.", "cells": 6, "density": {"method": "The volume that VASP's r²SCAN+rVV10 gave after the learned potential's quench.", "known_error": "It was about 4% under the measured density in 32 chalcogenide glasses and films.", "g_per_cm3": 4.62}, "thermal_conductivity": {"method": "Calculated by the harmonic theory of Allen and Feldman, in r²SCAN+rVV10 without spin, by our plane-wave PAW DFT code. That relaxed each cell's atoms again at its volume, to 0.003 eV/Å, and found its force constants by perturbation theory, at 300 eV and Γ. They were interpolated to 4×4×4 wavevectors, with the long-ranged forces of the Born charges. Those forces are left out in cells 1 and 4, where the filled and empty levels at that k-point, which may be a defect's, lie within 0.5 eV, and the levels there are smeared by 0.05 eV. A mode's diffusivity sums its couplings to the others by the heat flux, and we gave that sum's delta function a Gaussian's standard deviation of 0.33 to 0.34 meV, which is four spacings of the lower half of the modes. The modes have Bose–Einstein statistics, and the structure is frozen at every temperature. Anharmonicity, the long free paths of sound waves, any electrons' heat and a film's interfaces are left out.", "known_error": "It usually reads low, and it failed its check on changes. For about 35 chalcogenide glasses and films at room temperature, it gave a median of about 0.75 of the measured value, and 0.6 to 1.15 for eight in ten. Most bulk selenides read about 0.7, as did Ge₂Sb₂Te₅, the best-measured film, while one laboratory's films and two Te-rich glasses mostly read high. It followed the changes among bulk Ge–Ga–Se glasses, but among like tellurides it did worse than assuming none. Other temperatures are unchecked, and many such glasses soften or crystallise below 600 K.", "numerical_tests": "In tests on about ten chalcogenide cells, another k-point moved the value at 300 K by up to 4%, and the recommended 500 eV by about 1% at most. Leaving out the Born charges' forces lowered it by 2 to 6%. VASP's force constants, with our own sum, gave 7% more in one cell. Twice the atoms moved GeSe₂'s by −1 ± 3%.", "cautions": ["Some of these results are doubtful; see the notes after them."], "at_300_k_w_per_m_k": 0.132, "its_standard_error_over_the_cells": 0.002, "by_cell_at_300_k_w_per_m_k": {"1": 0.135, "2": 0.134, "3": 0.137, "4": 0.121, "5": 0.13, "6": 0.137}, "thermal_diffusivity_at_300_k_mm2_per_s": 0.106, "by_temperature_w_per_m_k": {"100 K": 0.124, "150 K": 0.129, "200 K": 0.131, "250 K": 0.132, "300 K": 0.132, "400 K": 0.133, "500 K": 0.133, "600 K": 0.133}, "notes_on_the_results": {"cautions": ["In cell 4, some interpolated modes away from Γ are imaginary, and are left out."]}}, "minimum_thermal_conductivity": {"method": "Cahill and Pohl's formula, for comparison, with the speeds of sound from Voigt's averages of VASP's r²SCAN+rVV10 elastic constants. For those a learned potential proposed how the ions follow a strain.", "known_error": "It reads high. For about 35 chalcogenides, the value at 300 K was a median 1.3 times the measured one, and 1.1 to 2.1 for eight in ten. Such cells' Young's moduli average about 14% under the measured ones, so the speeds are probably a little low.", "longitudinal_and_transverse_speeds_km_per_s": [2.08, 1.09], "at_300_k_w_per_m_k": 0.23, "at_high_temperature_w_per_m_k": 0.24}, "thermodynamics": {"method": "Our harmonic sums over the same r²SCAN+rVV10 modes of our DFT code, at constant volume.", "known_error": "They weren't checked against measurements. They leave out anharmonicity, expansion, the glass transition and the configurational entropy.", "heat_capacity_j_per_g_k": {"100 K": 0.21, "150 K": 0.243, "200 K": 0.258, "250 K": 0.266, "300 K": 0.271, "400 K": 0.276, "500 K": 0.278, "600 K": 0.28}, "vibrational_entropy_at_300_k_j_per_k_and_mole_of_atoms": 45.0, "zero_point_energy_mev_per_atom": 23.3}, "vibrations": {"method": "Our sums over the same harmonic r²SCAN+rVV10 modes and Allen–Feldman diffusivities of our DFT code, with the cells pooled. A participation ratio is 1 where all atoms share a mode's energy equally.", "known_error": "They weren't checked against measurements. In four cells of various glasses, VASP's wavenumbers agreed within about 5 cm⁻¹ (root mean square). So small a cell describes the lowest band poorly, and overstates a localised mode's participation ratio.", "columns": ["per cent of the modes", "their mean diffusivity in mm²/s", "per cent of the conductivity at 300 K", "their mean participation ratio at Γ", "per cent of the infrared intensity at Γ, by the Born charges of cells 2, 3, 5 and 6"], "by_wavenumber_per_cm": {"0 to 20": [3.8, 0.394, 14.7, 0.42, 0.7], "20 to 40": [11.5, 0.25, 28.3, 0.47, 3.4], "40 to 60": [12.7, 0.176, 22.0, 0.47, 4.4], "60 to 80": [11.5, 0.129, 14.6, 0.43, 6.2], "80 to 100": [10.8, 0.097, 10.2, 0.4, 7.2], "100 to 120": [8.6, 0.063, 5.2, 0.3, 9.8], "120 to 140": [5.5, 0.033, 1.7, 0.19, 7.9], "140 to 160": [1.9, 0.013, 0.2, 0.06, 3.9], "160 to 180": [2.6, 0.013, 0.3, 0.06, 5.8], "180 to 200": [5.9, 0.014, 0.8, 0.09, 7.9], "200 to 220": [4.7, 0.01, 0.4, 0.07, 5.4], "220 to 240": [5.4, 0.009, 0.4, 0.08, 6.0], "240 to 260": [5.9, 0.008, 0.4, 0.07, 9.6], "260 to 280": [5.5, 0.009, 0.4, 0.08, 11.0], "280 to 300": [2.9, 0.007, 0.2, 0.06, 9.1], "300 to 320": [0.7, 0.002, 0.0, 0.04, 1.7]}}, "dielectric_response": {"method": "Perturbation theory in r²SCAN+rVV10 by our DFT code, on one shifted k-point, with the ions' part from the harmonic modes at Γ. One soft mode can dominate that part in a cell, so these are medians over cells 2, 3, 5 and 6.", "known_error": "These weren't checked against measurements, and defect levels in a quenched cell's gap can inflate them. In 99 chalcogenide cells the electronic constant was a median 6% above that of a method in VASP, and the static one 9%. In cells 2, 3, 5 and 6, the program warned that the k-points may be too few for this response.", "electronic_dielectric_constant": 10.1, "static_dielectric_constant": 17.8, "mean_born_charges_e": {"Ge": 2.49, "Se": -0.53, "Te": 0.92}}, "run_times": ["r²SCAN+rVV10 relaxation, perturbation theory and Allen–Feldman sums in our DFT code, 2 runs (100 atoms): 1,059 to 2,974 s each on 16 vCPUs (AMD EPYC).", "r²SCAN+rVV10 relaxation, perturbation theory with a field and Allen–Feldman sums in our DFT code, 4 runs (100 atoms): 1,207 to 2,775 s each on 16 vCPUs (AMD EPYC)."]}